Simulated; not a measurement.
{"step": "TaBr5* + H* → TaBr4* + HBr*", "face": "Al₃Ta(110)", "about": "Part of a network of reactions for the thermal atomic layer deposition of Al3Ta on itself. The slab was cut from the crystal at rev-vdW-DF2's lattice (a = 3.846, c = 8.550 Å), and is 8.1 Å thick, with its lowest 57% of atoms held and Al outermost. In rev-vdW-DF2 it had the lowest surface energy of 23 endings of 9 low-index faces that aren't polar, each in its smallest cell, at chemical potentials midway between those of the film's equilibria with its two neighbouring solids. In rev-vdW-DF2's tests of this slab with Cl, CO and an adatom, a finer k-mesh than the energies' moved an energy of adsorption by up to 0.01 eV (0.7%), a wider cell (where the site was the same) by 0.01 eV (0.6%), and more held layers by 0.04 eV (2.3%), where the percentages are of those energies' mean size.", "method": "Plane-wave PAW DFT in our DFT code. rev-vdW-DF2 made the structures and vibrations, from starts that learned potentials proposed, and r²SCAN+rVV10, optB88-vdW and RPBE are single points on those structures. optB88-vdW is close kin to rev-vdW-DF2, so their agreement shows little, and RPBE has no dispersion, so it binds large fragments too weakly. A star marks what is adsorbed. Each fragment is alone in its cell on a clean face, where a film that grows is crowded and rough. Energies are electronic, with no zero-point energy unless they say so. The slab is Al66Ta18, with its lowest 48 atoms held, in a cell of 1.40 nm² by 25 Å, with a dipole correction. Its k-mesh is 2×2 shifted for structures and 3×3 for energies, which are extrapolated from a Gaussian smearing of 0.2 eV. Each energy had a search for lower electronic states. rev-vdW-DF2's also tested for a magnet, and the other methods have spin only where it found one. Wavenumbers are with the slab held still, so by the reduced mass the stretch of a bond to one of its atoms is too low, by up to about half where that atom is much the lighter. Reactants and products are each at their lowest found, and apart, from runs that aren't among those timed here. For a metal complex that any cycle doses, a whole silane, H2, O2, O3 and N2O, that is only among the forms in which it lands from the gas. Atoms count as bonded within 1.22 times the sum of their covalent radii plus 0.1 Å, and hollows of different stacking aren't told apart.", "search": "The learned potential PET-MAD began 36 scans and 80 guesses with the bonds half made, and refined the lowest. Another learned potential climbed from 32 copies of the lowest tops. DFT tried 1 of the lowest paths, and a lower one may exist. Moves between sites and conformers are taken to be faster than the step. One calculator jumped between all these structures, which is the likely cause of any warning on its trajectory's energy.", "known_errors": ["Against 15 barriers of small molecules on Ru, Rh, Ir and NiAl, derived from measurements (three are those of functionals that match molecular beams, one of them RPBE), the mean absolute error was 0.41 eV (46% of the mean size) in rev-vdW-DF2, 0.50 (55%) in r²SCAN+rVV10, 0.35 (39%) in optB88-vdW and 0.16 (18%) in RPBE. On average rev-vdW-DF2 put the 7 from the gas 0.56 eV (77%) too low, the 5 splittings on the surface 0.29 eV (31%) too low and the 3 recombinations 0.28 eV (22%) too high. In rev-vdW-DF2, 29 differences between them of over 0.2 eV (0.87 on average) were 58% off, and 86% had the right sign. So rev-vdW-DF2 missed our pass mark (0.2 eV and 25%, with differences under 50% off and 85% right in sign). RPBE met it. Trends between faces are barely tested. No measured case had a halogen, a precursor or a large ligand, or was on Mo or a silicide.", "In all 26 whole reactions that were checked against tabulated enthalpies (of metal halides, carbonyls and RuO₄), all four methods put the way from the gaseous precursor to the film too far uphill, by a mean 1.6 to 1.9 eV a molecule (47% to 57% of the mean size). Their spread doesn't show this error, and how it's shared among the steps is unknown.", "A random 162 steps were searched again on PET-MAD alone, about three times as hard and from another seed. In rev-vdW-DF2 its top was over 0.1 eV lower (about 14% of a typical barrier) in 24, and that much higher in 11. Only 10 of the lower ones were converged saddles that lead to the products, and those were at most 0.5 eV lower.", "As a test of the program alone, VASP made r²SCAN+rVV10 single points on the same structures for 1099 steps of smaller fragments without spin. Its barriers differed from our DFT code's by a mean 0.004 eV (0.6% of their mean size), and by at most 0.03."], "outcome": "On the lowest proposed path DFT couldn't converge this step's saddle, so the barrier is only an estimate, which may be too high or too low. The top is no stationary point: DFT relaxed it with its reacting coordinates held where PET-MAD's path was highest, and with springs on any other bond within the adsorbate that was about to part. Its distances from the slab were held too, as a first relaxation slid away from that point or was otherwise unsound. ", "reaction_energy_eV": {"rev-vdW-DF2": 0.16, "r²SCAN+rVV10": 0.4, "optB88-vdW": 0.25, "RPBE": 0.09, "range": "0.31 eV, 138% of their mean size (0.24 eV without RPBE)", "signs": "agree"}, "in_rev-vdW-DF2": {"apart": {"TaBr5*": "Ta to 4 Al and 1 Ta; Br to 1 Al (×4)", "H*": "H to 2 Al", "TaBr4*": "Ta to 4 Al and 1 Ta; Br to 1 Al (×4)", "HBr*": "no bond to the slab"}, "at_the_top": {"bonds_to_the_slab_Å": {"Ta1–Ta(s)": [2.67], "Ta1–Al(s)": [2.94, 2.96, 2.96, 3.0], "Br3–Al(s)": [2.51], "Br4–Al(s)": [2.58], "Br5–Al(s)": [2.57], "Br6–Al(s)": [2.51]}, "own_bonds_Å": {"Ta1–Br3": 2.67, "Ta1–Br4": 2.65, "Ta1–Br5": 2.65, "Ta1–Br6": 2.67, "Br2–H7": 1.41}, "bader_charge_e": -1.81, "bader_charges_e": {"Ta1": 0.9, "Br2": -0.15, "Br3": -0.68, "Br4": -0.66, "Br5": -0.67, "Br6": -0.67, "H7": 0.12}, "work_function_eV": {"clean": 4.01, "with_it": 4.31}, "d_band_centre_of_the_bonded_atoms_when_clean_eV": 0.47, "largest_move_of_a_slab_atom_Å": 0.14, "wavenumbers_cm-1": "370i 341i 20 24 29 36 46 57 76 83 90 95 109 113 116 129 144 172 180 191 2591"}}, "run_times": ["a search for a fragment's poses with the learned potential PET-MAD (90 atoms): 463 s on 16 vCPUs (AMD EPYC).", "a search for a step's saddles with the learned potential PET-MAD (91 atoms): 2,544 s on 16 vCPUs (AMD EPYC).", "rev-vdW-DF2 search for a saddle and its ends in our DFT code, with the learned potential PET-MAD choosing the steps (91 atoms): 2,558 s on 16 vCPUs (AMD EPYC).", "rev-vdW-DF2 relaxation of a slab in our DFT code (84 atoms): 35 s on 16 vCPUs (AMD EPYC).", "rev-vdW-DF2 single point on a slab in our DFT code, with a search for lower electronic states, 3 runs (84 to 91 atoms): 18 to 335 s each on 16 vCPUs (AMD EPYC).", "r²SCAN+rVV10 single point on a slab in our DFT code, with a search for lower electronic states, 2 runs (84 to 91 atoms): 126 to 207 s each on 16 vCPUs (AMD EPYC).", "optB88-vdW single point on a slab in our DFT code, with a search for lower electronic states, 2 runs (84 to 91 atoms): 29 to 64 s each on 16 vCPUs (AMD EPYC).", "RPBE single point on a slab in our DFT code, with a search for lower electronic states, 2 runs (84 to 91 atoms): 28 to 57 s each on 16 vCPUs (AMD EPYC).", "searches for saddles and their ends with a learned potential, and not DFT (91 atoms): 31 s on one shared H100.", "rev-vdW-DF2 relaxation of a held top in our DFT code, with the learned potential PET-MAD choosing the steps (91 atoms): 197 s on 16 vCPUs (Intel Xeon).", "rev-vdW-DF2 force constants of an adsorbate by finite differences in our DFT code, 2 runs (91 atoms): 311 to 338 s each on 16 vCPUs (AMD EPYC)."]}